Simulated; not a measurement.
{"formula": "Cu2MnTe2", "space_group": "F-43m", "property": "electric field gradients and quadrupole couplings", "method": {"name": "r²SCAN", "program": "dft", "known_error": "In our tests on 74 crystals, none a known magnet or with a U, 83 quadrupole couplings lay typically 10% from the measured ones, but small ones can be far off, and in four salts with nearly degenerate d orbitals Fe's Mössbauer splittings were mostly 1.6 to 3 times too large."}, "notes": ["The gradients are for atoms at rest. Vzz is the tensor's principal value of largest size. A coupling is the size of eQVzz/h, for the isotope's tabulated quadrupole moment Q (Stone, IAEA, INDC(NDS)-0833, 2021). A site's number counts its element's sites in the structure's order.", "Spin–orbit coupling is left out, which can move the gradients at and beside Te. In our tests it moved some heavy elements' by next to nothing, and Bi's in Bi₂Se₃ by over half.", "The remaining notes are on the crystal's structure and ground state.", "With spin–orbit coupling a gap in r²SCAN is usually too narrow, so it needn't be nearer the real one than the gap without.", "r²SCAN can choose the wrong magnetic order, or give one to a crystal that really has none."], "caution": "Some of these results are doubtful; see the notes after them.", "values": {"sites": {"Cu1": {"Vzz_1e21_V_per_m2": -0.017, "asymmetry": 0.05, "Vzz_axis": "along ⟨100⟩ (towards a neighbouring Cu)", "isotope": "63Cu", "quadrupole_coupling_size_MHz": 0.091, "highest_NQR_line_MHz": 0.045}, "Cu2": {"Vzz_1e21_V_per_m2": 0.073, "asymmetry": 0.84, "Vzz_axis": "along ⟨100⟩", "isotope": "63Cu", "quadrupole_coupling_size_MHz": 0.391, "highest_NQR_line_MHz": 0.217}, "Cu3": {"Vzz_1e21_V_per_m2": -1.8, "asymmetry": 0.6, "Vzz_axis": "along ⟨110⟩", "isotope": "63Cu", "quadrupole_coupling_size_MHz": 9.57, "highest_NQR_line_MHz": 5.06}, "Mn": {"Vzz_1e21_V_per_m2": 2.26, "asymmetry": 0.1, "isotope": "55Mn", "quadrupole_coupling_size_MHz": 18.1, "highest_NQR_line_MHz": 5.41}, "Te1": {"Vzz_1e21_V_per_m2": -7.56, "asymmetry": 0.06}, "Te2": {"Vzz_1e21_V_per_m2": -2.5, "asymmetry": 0.22}}}, "structure": {"cell": {"a": 12.035}, "sites": [["Cu", "4a", 0, 0, 0], ["Cu", "4c", 0.25, 0.25, 0.25], ["Cu", "24f", 0.2484, 0, 0], ["Mn", "16e", 0.6259, 0.6259, 0.6259], ["Te", "16e", 0.3729, 0.3729, 0.3729], ["Te", "16e", 0.8711, 0.8711, 0.8711]], "relaxed_in": "r²SCAN", "starting_structure": "a calculated one from the Materials Project"}, "ground_state": {"method": "r²SCAN", "program": "dft", "energy_above_hull_meV_per_atom": 39, "magnetic_order": "antiferromagnetic"}, "notes_on_the_results": {"notes": ["By Löwdin's projections, Cu1's d orbitals hold 9.87 electrons, and dxy + dx²−y² − (dxz + dyz)/2 − dz² is 0.00, with z along the axis of Vzz; Cu2's d orbitals hold 9.85 electrons, and dxy + dx²−y² − (dxz + dyz)/2 − dz² is 0.00, with z along the axis of Vzz; Cu3's d orbitals hold 9.81 electrons, and dxy + dx²−y² − (dxz + dyz)/2 − dz² is −0.05, with z along the axis of Vzz. These counts move charge from anions to cations, so they compare only between sites with like neighbours, and to about 0.03 electron. A positive imbalance makes Vzz more positive, but uneven p orbitals, which aren't counted, often outweigh it.", "The structure's symmetry would allow no gradient at Cu1 and Cu2, but the magnetic order, or a distortion too slight to be shown, breaks that symmetry.", "The gradients are those of the magnetic state, whose order, uneven filling of the orbitals or slight distortion can give a site a gradient or an asymmetry that the structure's symmetry forbids. Where it makes a site's atoms differ, the largest is given. Vzz runs from −1.80 to −1.73 at Cu3. An NQR line leaves out the hyperfine field of that order, which would split it.", "Where the asymmetry is near 1, Vzz's sign and axis say little.", "The remaining notes are on the crystal's structure and ground state.", "In its magnetic order, a distortion strains the crystal by up to 0.3% and shifts atoms by up to 0.01 Å, which is averaged out in the structure that is given.", "The ground state's band edges weren't searched for again with spin–orbit coupling, so its gap with that may be too wide.", "Without a U, the gap in r²SCAN of a compound with moments on an open d shell can be several times too narrow."]}, "run_times": {"this_property": ["r²SCAN single point with electric field gradients (40 atoms, 54 k-points, spin-polarised): 2.4 min on 16 vCPUs (AMD EPYC).", "r²SCAN single point (40 atoms, 54 k-points, spin-polarised): 2.1 min on 16 vCPUs (AMD EPYC).", "Together these used 72 vCPU-minutes."]}}